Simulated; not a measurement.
{"formula": "Fe3P", "space_group": "I-4", "property": "relaxed structure and ground state", "method": {"name": "B3LYP", "program": "dft", "in_general": "The crystal is relaxed with density functional theory in a plane-wave PAW code, using B3LYP, a hybrid functional that was fitted to molecules, with a fifth of exact exchange, with spin. DFT starts from a learned potential's guess (PET-MAD or PET-OMat) where that lies near the starting structure, and from the starting structure too where the guess goes far. A few collinear magnetic orders are tried wherever a moment survives, and the relaxation keeps the starting symmetry unless such an order lowers it. All this is at 0 K, for perfectly ordered crystals, without zero-point energy, spin–orbit coupling, a Hubbard U or long-range dispersion forces. Here r²SCAN relaxes each crystal first and searches its magnetic orders. B3LYP then relaxes it again on a coarser k-mesh, and its energy is corrected to the usual mesh by the change that r²SCAN shows between the two. In HSE06, where we tested it, that leaves an error of about 2 meV per atom in an insulator, and up to 20 in a metal. Where both functionals give a crystal no moments and a gap of over 0.15 eV, and r²SCAN shows that the coarser mesh displaces its structure, that is corrected in the same way.", "caveats": ["In a magnetic alloy or element, B3LYP has several states of the d orbitals, and one of lower symmetry may lie below this one. In our tests in HSE06 one did in four of eight such metals, by 0.04 to 0.21 eV per atom. Opposed spins can themselves lower the symmetry and reach such a state, so the difference between the two orders may be off by as much."]}, "notes": ["In a magnetic alloy or element, B3LYP has several states of the d orbitals, and one of lower symmetry may lie below this one. In our tests in HSE06 one did in four of eight such metals, by 0.04 to 0.21 eV per atom. Opposed spins can themselves lower the symmetry and reach such a state, so the difference between the two orders may be off by as much.", "B3LYP began from r²SCAN's result, and ran on a coarser k-mesh. Its energy is corrected to the usual mesh by the change that r²SCAN shows between the two, which in a metal leaves it uncertain by 5 to 20 meV per atom."], "caution": "Some of these results are doubtful; see the notes after them.", "values": {"volume_Å3_per_atom": 12.83, "density_g_per_cm3": 6.42, "formation_energy_eV_per_atom": -0.148, "band_gap_eV": 0.0, "magnetic_order": "antiferromagnetic", "net_spin_moment_μB_per_formula_unit": 0.0, "largest_atomic_spin_moment_μB": 2.98}, "structure": {"cell": {"a": 9.319, "c": 4.729}, "sites": [["Fe", "8g", 0.0385, 0.1471, 0.2344], ["Fe", "8g", 0.0777, 0.6026, 0.0144], ["Fe", "8g", 0.1546, 0.7085, 0.465], ["P", "8g", 0.0526, 0.2061, 0.7383]], "relaxed_in": "B3LYP", "starting_structure": "a calculated one from the Materials Project", "before_relaxation": {"space_group": "I-4", "cell": {"a": 9.099, "c": 4.389}, "sites": [["Fe", "8g", 0.0269, 0.1384, 0.2481], ["Fe", "8g", 0.0817, 0.6032, 0.0112], ["Fe", "8g", 0.1709, 0.717, 0.4893], ["P", "8g", 0.0425, 0.2062, 0.7467]]}}, "notes_on_the_results": {"notes": ["Relaxed Fe₃P: space group I-4, 16 atoms in the primitive cell, 12.83 Å³ per atom, 6.42 g/cm³", "Neighbours: Fe1 has 4 P (1 at 2.41, 1 at 2.43 and 2 at 2.45 Å) and 8 Fe at 2.50 to 2.99 Å. Fe2 has 2 P at 2.39 and 2.52 Å and 12 Fe at 2.40 to 3.06 Å. Fe3 has 3 P (1 at 2.40, 1 at 2.46 and 1 at 2.47 Å) and 10 Fe at 2.46 to 3.06 Å. P has 9 Fe at 2.39 to 2.52 Å.", "Formation energy: −0.148 eV per atom, from ferromagnetic bcc Fe (space group Im-3m) and black P (space group Cmce; measured enthalpies usually start from red P or else from white P, which lies higher).", "Magnetism: undecided, since B3LYP can't rank its best parallel and opposed orders. The results here are for the one that is antiferromagnetic, with no net moment. Spins are parallel out to 2.71 Å, and opposed in all of the Fe1–Fe3 pairs at 2.75 Å and in none of the Fe1–Fe2 pairs at 2.77 Å. The moments within atomic spheres, whose radii are about 0.4 of each atom's shortest bond and so grow with it, are Fe1 ±2.77, Fe2 ±2.98, Fe3 ±2.88 μB. r²SCAN searched the magnetic orders from 24 collinear starts, and its best with opposed spins was then relaxed in B3LYP, as were parallel spins. In B3LYP it lies 21 meV per Fe below them, give or take 27 on these k-meshes, which is too little to rank them. The order that can't be ranked against this one has a net moment. In r²SCAN itself, the best order with opposed spins lies 49 meV per Fe above parallel spins.", "r²SCAN had relaxed the crystal to 11.36 Å³ per atom.", "Band gap (B3LYP): none, so it is a metal. The run keeps the crystal's symmetry, so it would miss a gap that needs orbitals or charges to order."]}, "run_times": {"this_calculation": ["r²SCAN single point, 19 runs: from 12 s (16 atoms, 180 k-points, light settings) to 1.9 min (32 atoms, 90 k-points, spin-polarised, light settings) on 4 vCPUs, summing to 14 min.", "r²SCAN single point, 12 runs (spin-polarised): from 10 s (16 atoms, 180 k-points, light settings) to 90 s (16 atoms, 648 k-points) on 16 vCPUs (AMD EPYC), summing to 6.3 min.", "r²SCAN relaxation, 2 runs (spin-polarised): 7 s (16 atoms, 320 k-points, 11 steps) and 7 s (32 atoms, 108 k-points, 10 steps) on one H100 GPU.", "r²SCAN relaxation, 2 runs (32 atoms, spin-polarised): 33 s (96 k-points, 2 steps) and 49 s (108 k-points, 8 steps) on 16 vCPUs (AMD EPYC).", "B3LYP single point, 4 runs (spin-polarised): from 14 min (16 atoms, 96 k-points) to 64 min (32 atoms, 48 k-points) on 32 vCPUs, summing to 2.6 h.", "B3LYP relaxation, 2 runs (spin-polarised): 59 min (16 atoms, 96 k-points, 10 steps) and 3.1 h (32 atoms, 48 k-points, 8 steps) on 32 vCPUs.", "Together these used 215 vCPU-hours and 15 s of an H100."]}}